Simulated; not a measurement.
{"formula": "TiGeTe6", "space_group": "C2/m", "property": "point defect", "of": {"defect": "Br on Te's site", "site": ["Te", "4i", 0.3456, 0, 0.9812]}, "method": {"name": "DD-RSH-CAM supercell at one k-point, with the atoms held where r²SCAN+rVV10 left them after a search in PBEsol, and corrected for its size", "program": "VASP 6.6.1, with our DFT code for the band gap and the permittivities, and pydefect 0.10.1 for the correction", "known_error": "Seventeen donors' levels were 0.19 eV from measured ones on average, but the six deeper than 0.1 eV were 0.4 off and the worst 1.7."}, "notes": ["Only the nearest neighbours are listed, so longer bonds may be left out.", "A shallow level's depth isn't the hybrid's own, since the model takes its mass and permittivity from the study in r²SCAN."], "caution": "Some of these results are doubtful; see the notes after them.", "structure": {"cell": {"a": 14.289, "b": 3.916, "c": 17.631, "beta": 104.96}, "sites": [["Ti", "4i", 0.2357, 0, 0.2598], ["Ge", "4i", 0.2203, 0, 0.4066], ["Te", "4i", 0.0893, 0, 0.1163], ["Te", "4i", 0.1281, 0, 0.6545], ["Te", "4i", 0.1831, 0, 0.8202], ["Te", "4i", 0.3456, 0, 0.9812], ["Te", "4i", 0.3746, 0, 0.5361], ["Te", "4i", 0.4149, 0, 0.7459]], "relaxed_in": "r²SCAN+rVV10", "starting_structure": "a calculated one from the Materials Project"}, "values": {"host_band_gap_eV": 0.52, "stable_charges": [1, 0], "transition_levels": [{"charges": "+1/0", "above_valence_band_eV": 0.52, "below_conduction_band_eV": 0.0, "kind": "shallow donor"}]}, "ground_state": {"method": "r²SCAN+rVV10", "program": "our DFT code", "energy_above_hull_meV_per_atom": 0, "magnetic_order": "none"}, "notes_on_the_results": {"notes": ["Those differ slightly, which adds to the error of any difference between the runs, and can by itself fail a check.", "Charges from +1 to −3 were calculated, in a supercell of 80 atoms whose images lie 12.1 Å apart. There, at one mean-value k-point, away from Γ, VASP relaxed 21 defect structures with PBEsol, and then, with r²SCAN+rVV10, the best at each charge that the defect held. A relaxation stops, often at its first step in the second functional, once it is predicted to gain under 4 meV more in the first or 8 meV in the second, and that gain is counted. One that runs out of steps may have up to 50 meV left. The size correction (after Kumagai and Oba) uses a static permittivity of 9 to 66 by axis, from our DFT code's perturbation theory with r²SCAN. That functional gives this crystal a direct gap of only 0.53 eV, so the permittivity is a rough one, from a coarse k-mesh that avoids the points of high symmetry. Of three sites it is on the one that is lowest at a charge of +1, by 0.26 and 0.81 eV in PBEsol. Its other charges were started only there, and on another site its levels may differ. Of the six sites that Te has, only three were calculated.", "VASP then ran DD-RSH-CAM on three of the defect's structures and on the perfect cell, with the atoms held. Those are the states that were stable in r²SCAN or might become so, and the hybrid hasn't tested any other charge. The valence-band top is the perfect cell's highest level, moved by r²SCAN's step from its k-point to the true top, and the gap of 0.5 eV is DD-RSH-CAM's by our DFT code. These values leave out spin–orbit coupling, which narrows the ground state's gap by 0.05 eV. DD-RSH-CAM's share of exact exchange falls from 100% at short range to 4% at long range, which is the inverse of the crystal's electronic permittivity, and is half way between at 0.4 Å. Where a band edge is made of d levels whose shell isn't full, DD-RSH-CAM's gap can be far too wide: by 1 to 3 eV in the monoxides from MnO to NiO (Liu et al., 2020, J. Phys.: Condens. Matter 32, 015502). In our tests it is 0.7 eV too wide in TiO₂, whose shell is empty, and in LiCoO₂, whose cobalt has no moment, it is 6.5 eV where HSE06 gives 4.2.", "As the Fermi level rises through the gap, the defect's charge goes from +1 to 0. (+1/0) is shallow: no deeper state of its electron was found, and a hydrogen-like model with a calculated band mass of 0.27 free-electron masses binds it by under 0.01 eV. No negative state was found to be stable in the gap (though the crossing (+1/−1) lies only 0.02 eV inside the conduction band).", "Counting from the valence-band top, the study from r²SCAN+rVV10's energies, in HSE06's gap of 0.6 eV, has (+1/−1) at 0.54 eV. That puts (+1/−1) 0.02 eV below HSE06's conduction-band bottom.", "At a charge of +1, it has 5 Te at 3.04 to 3.71 Å, where Te had 5 Te at 2.91 to 3.56 Å.", "The remaining notes are on the crystal's structure and ground state.", "In r²SCAN+rVV10, a gap as narrow as this crystal's is often half the real one, or less."]}, "run_times": {"this_property": ["Our DFT code, r²SCAN DFPT permittivity and Born charges with their ground state (16 atoms, 90 k-points, 240-point k-mesh for the density and further k-points of its own for the field's response): 4.0 min on 16 vCPUs (AMD EPYC).", "Our DFT code, RPA@r²SCAN dielectric matrix at one q-point with its ground state (16 atoms, 3 k-points, 1,988 empty bands, 150 eV screening cutoff): 93 s on 16 vCPUs (AMD EPYC).", "Our DFT code, DD-RSH-CAM single point, 2 runs (16 atoms, 40 k-points): 2.5 to 4.7 min each on 32 vCPUs (AMD EPYC).", "Our DFT code, DD-RSH-CAM's screened stand-in single point with band energies (16 atoms, 40 k-points, bands at 9 k-points): 3.9 min on 32 vCPUs (AMD EPYC).", "Our DFT code, r²SCAN single point (16 atoms, 24 k-points): 12 s on 4 vCPUs (AMD EPYC).", "Our DFT code, r²SCAN single point (16 atoms, 90 k-points): 7 s on 16 vCPUs (AMD EPYC).", "Our DFT code, r²SCAN single point with band energies, 4 runs (16 atoms, 60 k-points): from 11 s (bands at 11 k-points) to 37 s (bands at 88 k-points) on 16 vCPUs (AMD EPYC), summing to 91 s.", "Our DFT code, HSE06 single point with band energies (16 atoms, 40 k-points, bands at 9 k-points): 6.9 min on 32 vCPUs (AMD EPYC).", "Our DFT code, HSE06 single point (16 atoms, 40 k-points): 4.3 min on 32 vCPUs (AMD EPYC).", "Our DFT code, r²SCAN single point with band energies (16 atoms, 48 k-points, bands at 4 k-points): 25 s on 4 vCPUs (AMD EPYC).", "Our DFT code, r²SCAN DFPT permittivity and Born charges with their ground state (16 atoms, 24 k-points): 7.0 min on 16 vCPUs (AMD EPYC).", "Our DFT code, r²SCAN DFPT Γ-point phonons with their ground state (16 atoms, 24 k-points): 36 min on 16 vCPUs (AMD EPYC).", "pydefect, finite-size charge corrections, 25 runs: 2 to 4 s each on 4 vCPUs (AMD EPYC), summing to 77 s.", "Its runs, timed or not, include those on the perfect crystal, and the semilocal search for the defect's structures."]}}